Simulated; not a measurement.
{"formula": "MnSn5Se6", "space_group": "C2/m", "property": "band gap", "method": {"name": "HSE06, without phonons or spin–orbit coupling", "program": "dft", "known_error": "In our tests on eight chalcogenides of divalent manganese, HSE06 missed the measured gap by 0.3 eV on average, and was about 1 eV too narrow in the one oxide."}, "notes": ["Whether the gap is direct is judged in the zone of the magnetic cell, which is twice as large as the crystal's primitive cell and folds its bands.", "HSE06 can hold up moments and open a false gap in a compound that is really a metal, as many with one d electron or a mixed valence are.", "HSE06 with spin–orbit coupling isn't set up here for magnets.", "Spin–orbit coupling, which is left out, may change this gap.", "The remaining notes are on the crystal's structure and ground state.", "r²SCAN+rVV10 can choose the wrong magnetic order, or give one to a crystal that really has none."], "caution": "The crystal's structure or ground state is in some doubt; see the notes after the results.", "structure": {"cell": {"a": 7.26, "b": 12.461, "c": 7.258, "beta": 109.3}, "sites": [["Mn", "2a", 0, 0, 0], ["Sn", "2d", 0, 0.5, 0.5], ["Sn", "4g", 0, 0.3294, 0], ["Sn", "4h", 0, 0.1628, 0.5], ["Se", "4i", 0.2331, 0, 0.7523], ["Se", "8j", 0.2316, 0.1549, 0.2314]], "relaxed_in": "r²SCAN+rVV10", "starting_structure": "a calculated one from the Alexandria database"}, "values": {"band_gap_eV": 0.4, "gap_type": "indirect", "least_direct_gap_eV": 0.55, "band_gap_with_spin_orbit_eV": null}, "ground_state": {"method": "r²SCAN+rVV10", "program": "dft", "energy_above_hull_meV_per_atom": 61, "band_gap_eV": 0.28, "band_gap_with_spin_orbit_eV": 0.24, "magnetic_order": "antiferromagnetic"}, "notes_on_the_results": {"notes": ["The remaining notes are on the crystal's structure and ground state.", "Calculated moments can open a gap as narrow as this crystal's in one that is really a metal, as r²SCAN's do in TaSe₂, though a real gap may also be wider."]}, "run_times": {"this_property": ["HSE06 single point with band energies, 2 runs (24 atoms, 12 k-points, spin-polarised): 74 s (bands at 5 k-points) and 95 s (bands at 8 k-points) on 32 vCPUs (AMD EPYC).", "PBEsol+U single point, 2 runs (24 atoms, 4 k-points, spin-polarised): 13 to 17 s each on 4 vCPUs (AMD EPYC).", "PBEsol+U search for the lowest filling of the orbitals (24 atoms, 4 k-points, spin-polarised, light settings): 19 s on 4 vCPUs (AMD EPYC).", "HSE06 single point with band energies (24 atoms, 12 k-points, bands at 8 k-points, spin-polarised): 41 min on 32 vCPUs (AMD EPYC).", "Together these used 23 vCPU-hours."]}}